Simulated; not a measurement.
{"formula": "In5P3S3", "space_group": "Pmm2", "property": "lattice thermal conductivity", "of": {"temperature_K": 300}, "method": {"name": "the phonons' Boltzmann equation with three-phonon, four-phonon and isotope scattering, and wave-like tunnelling between branches, on forces from r²SCAN+rVV10", "program": "The DFT code, phono3py 4.13 and FourPhonon 1.3, with our own scripts for the force constants", "known_error": "In our test of r²SCAN near 300 K on 44 crystals that are bonded in three dimensions, it lay typically 13% above single crystals' measured values and 50% above polycrystals', and one in ten was off by a factor of 2."}, "notes": ["The crystal is taken as perfectly ordered, and any mixing of its elements on one kind of site, as in a solid solution, would usually lower the conductivity, and greatly if their masses differ widely.", "The conductivity is a mean over directions, for the perfect lattice as it is at 0 K, whether or not that survives to this temperature.", "The force constants were fitted to the forces in 128 randomly displaced supercells, with Born charges found by perturbation theory with r²SCAN.", "The strongest bonds set the cubic forces' share, which says little of a loosely held atom.", "The carriers' medians are weighted by the heat that each mode carries, and that of the free path needn't be the product of the other two. These medians follow whichever modes still carry the heat, so more scattering can raise them.", "The carriers' speed along a direction is only its part that way, and the figures that name no direction are of the mean.", "Branches are counted from the lowest at each wavevector.", "The phonons' mesh has 825 wavevectors, and a listed mode's share of the heat is that of all its equivalent wavevectors together. The modes nearest Γ also stand for the longer waves that the mesh misses, so their shares, and those of the lowest frequencies, depend on the mesh. The four-phonon rates are sampled at random, so the lifetime and share of a mode that is scattered mostly that way can be far off.", "Tunnelling between branches is in the conductivity, and is left out of the shares of the heat and of the medians.", "The grains' walls are taken to scatter every phonon. The values by axis within one grain include tunnelling.", "An element's sites are numbered in the order in which the structure lists them.", "Wavevectors q are in the reciprocal axes of the conventional cell.", "The remaining notes are on the crystal's structure and ground state.", "The gap in r²SCAN+rVV10 is typically 20 to 30% too narrow, by our tests."], "caution": "Some of these results are doubtful; see the notes after them.", "structure": {"cell": {"a": 4.084, "b": 12.206, "c": 5.789}, "sites": [["In", "1a", 0, 0, 0], ["In", "2g", 0, 0.3456, 0.0117], ["In", "2h", 0.5, 0.1722, 0.5046], ["P", "1c", 0.5, 0, 0.2577], ["P", "2g", 0, 0.174, 0.761], ["S", "1b", 0, 0.5, 0.7552], ["S", "2h", 0.5, 0.3451, 0.2736]], "relaxed_in": "r²SCAN+rVV10", "starting_structure": "a calculated one, made by putting other elements into a structure from the Materials Project or the Crystallography Open Database and relaxing it with the learned potential PET-OMat"}, "values": {"conductivity_W_per_m_K": 5.8, "conductivity_by_axis_W_per_m_K": {"a": 8.9, "b": 3.6, "c": 4.8}, "isotopically_pure_conductivity_W_per_m_K": 5.8, "conductivity_in_100_nm_grains_W_per_m_K": 3.4, "conductivity_by_axis_within_one_100_nm_grain_W_per_m_K": {"a": 5.5, "b": 2.0, "c": 2.7}, "frequency_below_which_heat_is_carried_in_100_nm_grains_cm-1": {"50%": 55, "90%": 126}, "percent_of_heat_by_the_lowest_three_branches_in_100_nm_grains": 47, "lattice_thermal_diffusivity_mm2_per_s": 4.0, "isochoric_heat_capacity_MJ_per_m3_K": 1.43, "heat_carriers": {"median_free_path_nm": 57, "median_speed_km_per_s": 1.8, "median_lifetime_ps": 31, "percent_of_heat_capacity_that_carries_half_the_heat": 1.7}, "heat_carriers_along_the_best_direction": {"median_speed_km_per_s": 1.5, "median_lifetime_ps": 27, "percent_of_heat_capacity_that_carries_half_the_heat": 1.5}, "heat_carriers_along_the_worst_direction": {"median_speed_km_per_s": 1.4, "median_lifetime_ps": 36, "percent_of_heat_capacity_that_carries_half_the_heat": 0.51}, "frequency_below_which_heat_is_carried_cm-1": {"50%": 41, "90%": 94}, "percent_of_heat_by_frequency_cm-1": {"0 to 20": 15, "20 to 40": 34, "40 to 60": 20, "60 to 80": 15, "80 to 100": 7, "100 to 120": 2, "120 to 140": 2, "over 140": 5}, "percent_of_heat_by_branch": {"1": 22, "2": 26, "3": 15, "4": 6, "5": 3, "6": 2, "7 to 33": 26}, "modes_that_carry_the_most_heat": [{"branch": 3, "at": "q = (0, 1/5, 0)", "equivalent_wavevectors": 2, "frequency_cm-1": 23, "speed_km_per_s": 3.9, "lifetime_ps": 150, "percent_of_heat": 2.6}, {"branch": 2, "at": "q = (1/15, 0, 0)", "equivalent_wavevectors": 2, "frequency_cm-1": 15, "speed_km_per_s": 2.7, "lifetime_ps": 220, "percent_of_heat": 1.9}, {"branch": 2, "at": "q = (1/15, 2/5, 0)", "equivalent_wavevectors": 4, "frequency_cm-1": 26, "speed_km_per_s": 3.8, "lifetime_ps": 79, "percent_of_heat": 1.7}, {"branch": 3, "at": "q = (0, 0, 1/11)", "equivalent_wavevectors": 2, "frequency_cm-1": 19, "speed_km_per_s": 3.5, "lifetime_ps": 120, "percent_of_heat": 1.7}, {"branch": 2, "at": "q = (0, 0, 1/11)", "equivalent_wavevectors": 2, "frequency_cm-1": 14, "speed_km_per_s": 2.5, "lifetime_ps": 240, "percent_of_heat": 1.7}, {"branch": 2, "at": "q = (1/15, 1/5, 0)", "equivalent_wavevectors": 4, "frequency_cm-1": 21, "speed_km_per_s": 2.7, "lifetime_ps": 120, "percent_of_heat": 1.7}, {"branch": 3, "at": "q = (1/15, 0, 0)", "equivalent_wavevectors": 2, "frequency_cm-1": 25, "speed_km_per_s": 4.3, "lifetime_ps": 75, "percent_of_heat": 1.6}, {"branch": 3, "at": "q = (1/15, 1/5, 0)", "equivalent_wavevectors": 4, "frequency_cm-1": 27, "speed_km_per_s": 3.5, "lifetime_ps": 58, "percent_of_heat": 1.4}], "heat_capacity_weighted_anharmonic_linewidth_percent_of_frequency": 1.5, "cubic_forces_at_classical_thermal_displacements_percent_of_harmonic": 19, "four_phonon_percent_of_heat_carrying_phonons_scattering": 31, "tunnelling_percent_of_conductivity": 2}, "ground_state": {"method": "r²SCAN+rVV10", "program": "dft", "energy_above_hull_meV_per_atom": 42, "magnetic_order": "none"}, "notes_on_the_results": {"notes": ["The conductivity would be 75% higher without four-phonon scattering, and 1% lower in the relaxation-time approximation. The rise without four-phonon scattering is more than those collisions' share suggests, partly since it rests on modes with little other scattering, which are sampled coarsely.", "Our own correction for the longest sound waves, which phono3py's mesh samples poorly, gives 10% of the conductivity.", "By the fitted force constants, the lowest optical mode at Γ is 35 cm⁻¹, moving the atoms mostly along a, with 81% of its kinetic energy on In (56% on In2 and 25% on In3) and 12% on S (12% on S2); and the lowest mode of the waves that double the cell, at q = (0, 1/2, 0), is 11 cm⁻¹, moving the atoms mostly along a, with 79% of its kinetic energy on In (33% on In3 and 29% on In2) and 14% on P. Under 40 cm⁻¹ the fit can be off by tens of cm⁻¹, and can hide a weak instability. A mode can be low because its atoms are heavy, so these shares needn't show which atom is held most loosely.", "In its harmonic spectrum, by frozen waves, a mode at Γ or on the zone's boundary is too soft, beside the calculation's noise, to be sure of its frequency or that it's real."]}, "run_times": {"this_property": ["Drawing of randomly displaced supercells: 2 s on 4 vCPUs (AMD EPYC).", "r²SCAN+rVV10 single point, 109 runs: from 9 s (33 atoms, 8 k-points) to 2.6 min (44 atoms, 2×2×2 k-mesh) on 4 vCPUs, summing to 73 min.", "r²SCAN+rVV10 single point, 5 runs (55 atoms): from 3 s to 4 s (both of those: 2×2×2 k-mesh) on one H100 GPU, summing to 17 s.", "r²SCAN+rVV10 single point, 18 runs: from 6 s (44 atoms, 4 k-points) to 26 s (44 atoms, 12 k-points) on 16 vCPUs, summing to 3.6 min.", "r²SCAN DFPT permittivity and Born charges with their ground state (11 atoms, 80 k-points, 352-point k-mesh for the density and further k-points of its own for the field's response): 47 s on 16 vCPUs (AMD EPYC 9R45).", "phono3py and FourPhonon, phonon Boltzmann transport with three-phonon scattering and randomly sampled four-phonon processes, after a fit of force constants to given forces (11 atoms, 825 three-phonon q-points): 2.9 min on 16 vCPUs (AMD EPYC).", "Together these used 6.8 vCPU-hours and 17 s of an H100."]}}